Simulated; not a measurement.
{"formula": "Pt7Cu", "space_group": "Fm-3m", "property": "dilute substitutional solute", "of": {"solute": "Mn"}, "method": {"name": "r²SCAN supercell, relaxed in a fixed cell and corrected for its strain", "program": "dft", "known_error": "In pure non-magnetic metals, plain r²SCAN missed 22 measured heats of solution by 0.13 eV on average and up to 0.5, 32 changes of volume by 0.6 Å³ and up to 3.8, with transition metals' the worst, and 18 bindings with a vacancy by 0.07 eV and up to 0.2, and all three heats at saturation were 0.3 to 0.7 eV too high; no compound was checked."}, "notes": ["One atom of Mn took the place of one of Cu or Pt in a supercell of 48 atoms that repeats every 9.6 Å, and the atoms were relaxed in the fixed cell. Each of three unlike sites was calculated.", "An element's sites are numbered in the order in which the structure lists them.", "The values leave out spin–orbit coupling."], "values": {"replaces": "Cu", "heat_of_solution_from_its_element_eV": -2.21, "chemical_potential_of_the_replaced_atom_for_that_heat_from_its_element_eV": -0.66, "heat_of_solution_at_saturation_eV": -0.03, "change_of_volume_Å3_per_solute_atom": 2.3, "solute_moment_μB": 4.2}, "structure": {"cell": {"a": 7.806}, "sites": [["Pt", "4a", 0, 0, 0], ["Pt", "24d", 0, 0.25, 0.25], ["Cu", "4b", 0.5, 0.5, 0.5]], "relaxed_in": "r²SCAN", "starting_structure": "a measured one from the Crystallography Open Database"}, "ground_state": {"method": "r²SCAN", "program": "dft", "energy_above_hull_meV_per_atom": 0, "magnetic_order": "none"}, "notes_on_the_results": {"notes": ["Its heat of solution on Cu is −2.21 eV, counted from antiferromagnetic δ-Mn (space group Im-3m, lower in r²SCAN than its usual form), so dissolving it gives off heat. That is for the growth of the host that favours the solute most, with a chemical potential, counted from the element at 0 K, of −0.66 eV for Cu, in equilibrium with elemental Pt. The heat would be −1.81 eV on Pt1 and −1.62 eV on Pt2, in the growth that favours each. So those differences needn't be site preferences. The Mn prefers the site of Cu to that of Pt1 by 0.42 eV where the host is grown poorest in Cu, and the site of Cu to that of Pt1 by 0.23 eV where it is poorest in Pt. At saturation the heat on Cu is −0.03 eV, with chemical potentials, counted from the elements at 0 K, of −2.18 eV for Mn and −0.66 eV for Cu, in equilibrium with solid MnPt₇ from OQMD. That heat depends on how stable solid MnPt₇ really is, for which only a predicted structure was used. With little or no cost even then, it may dissolve far beyond the dilute limit, or form a compound that isn't listed.", "With the Mn on Cu, relaxing moves the nearest atoms: 12 Pt by 0.01 Å outwards. The Mn stays on the site, and as nearest neighbours has 12 Pt at 2.77 Å. By the cell's stress and the host's bulk modulus, each atom of Mn would swell the crystal by 2.3 Å³, or 16% of a mean atom's volume. The Mn has a moment of 4.19 μB. A real solute's may fluctuate or be screened, which this calculation can't show, and its size and heat depend on it. The cell has a net moment of 6.36 μB, along the solute's.", "On Pt1 the Mn would change the volume by −1.4 Å³, has a moment of 3.97 μB, and has 12 Pt at 2.73 Å. On Pt2 it would change the volume by −0.9 Å³, has a moment of 4.05 μB, and has 10 Pt at 2.73 Å and 2 Cu at 2.77 Å.", "No site between the atoms was calculated. Each cell was relaxed again after the Mn had been pushed 0.3 Å off its place, so that no symmetry could hold it. That gained no more than 0.02 eV. A lower form may still have been missed. Zero-point motion and the entropy of vibrations are left out."]}, "run_times": {"this_property": ["Choice of a supercell: 3 s on 16 vCPUs (AMD EPYC).", "r²SCAN single point (8 atoms, 1,296 k-points): 54 s on 4 vCPUs (AMD EPYC).", "r²SCAN single point, 2 runs (8 atoms, 1,296 k-points): 42 s each on 4 vCPUs (AMD EPYC).", "r²SCAN single point, 6 runs (48 atoms, spin-polarised): from 37 s (3×3×3 k-mesh) to 4.2 min (6×6×6 k-mesh) on 16 vCPUs (AMD EPYC), summing to 13 min.", "r²SCAN relaxation in a fixed cell, 12 runs (48 atoms, 3×3×3 k-mesh): from 26 s (3 steps) to 2.6 min (spin-polarised, 5 steps) on 16 vCPUs (AMD EPYC), summing to 14 min.", "Together these used 7.5 vCPU-hours.", "Its runs, timed or not, include those on the perfect crystal, but not any shared ones behind its elements' energies and its competing phases."]}}